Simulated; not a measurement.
{"formula": "C16H28Cl2Pt", "space_group": "P-1", "property": "orbital make-up of the electronic states", "method": {"name": "r²SCAN+rVV10, with Löwdin's projections of the states", "program": "our DFT code", "known_error": "In our tests on 61 crystals, our DFT code and VASP agreed within 0.05 eV on a centre and 1 point on a share nine times in ten, but another choice of orbitals often changes a share by 10 to 60% of itself, and typically moves a centre by 0.1 eV, or by 0.3 for an early metal's d and 0.7 for a metal's p."}, "notes": ["Our DFT code projects the states on free atoms' orbitals, made orthogonal by Löwdin's method, and our own script averages over energy, so counts and shares are approximate.", "A shell's centre is the mean energy of the middle 80% of its filled states, over all its element's atoms, and its marks are the means around their 10% and 90% points. Its count includes its share of the bonds, so a formally empty shell has one too.", "Energies are from the valence-band top, and states are counted down to −12 eV, or −17 for C 2p and Cl 3p. A shell may have gaps between its marks, so its centre is a mean and needn't be a level. Weight in a distant band can pull a mark far out, and the centre too.", "The shares of the highest filled and the lowest empty state are means over any states that are degenerate with them. Those within 0.3 eV can differ, since a flatter band nearby can outweigh that state.", "The rest of the states lies in shells that aren't named, such as most elements' outer s, or in no orbital, as between the atoms. Most metals' empty p shells aren't projected on, so their neighbours' counts and shares take in part of that weight.", "These states are calculated without spin–orbit coupling, which would split Pt 5d.", "The remaining notes are on the crystal's structure and ground state.", "In a crystal of molecules, the gap in r²SCAN+rVV10 was typically 35 to 45% narrower than by G₀W₀ in our tests.", "With spin–orbit coupling a gap in r²SCAN+rVV10 is usually too narrow, so it needn't be nearer the real one than the gap without."], "values": {"filled_shells": {"Pt 5d": {"electrons_per_atom": 8.5, "centre_eV": -1.99, "lower_mark_eV": -4.7, "upper_mark_eV": -0.2}, "C 2p": {"electrons_per_atom": 3.2, "centre_eV": null, "lower_mark_eV": null, "upper_mark_eV": -2.1}, "H 1s": {"electrons_per_atom": 0.7, "centre_eV": -4.71, "lower_mark_eV": -9.0, "upper_mark_eV": -2.1}, "Cl 3p": {"electrons_per_atom": 5.5, "centre_eV": -1.98, "lower_mark_eV": -4.3, "upper_mark_eV": -0.3}}, "shares_within_0.3_eV_of_the_valence_band_top_percent": {"Cl 3p": 49, "Pt 5d": 48, "C 2p": 1, "H 1s": 1, "the rest": 1}, "shares_within_0.3_eV_of_the_conduction_band_bottom_percent": {"C 2p": 50, "Pt 5d": 21, "Cl 3p": 15, "H 1s": 3, "the rest": 11}, "shares_of_the_highest_filled_state_percent": {"Cl 3p": 52, "Pt 5d": 45, "C 2p": 1, "H 1s": 1, "the rest": 1}, "shares_of_the_lowest_empty_state_percent": {"C 2p": 71, "Pt 5d": 6, "H 1s": 5, "Cl 3p": 4, "the rest": 14}}, "structure": {"cell": {"a": 5.65, "b": 7.347, "c": 9.827, "alpha": 82.97, "beta": 86.83, "gamma": 73.29}, "sites": [["Pt", "1a", 0, 0, 0], ["C", "2i", 0.0427, 0.4942, 0.7612], ["C", "2i", 0.0731, 0.3236, 0.169], ["C", "2i", 0.124, 0.7339, 0.8947], ["C", "2i", 0.1914, 0.9644, 0.6885], ["C", "2i", 0.2012, 0.6814, 0.5508], ["C", "2i", 0.245, 0.8608, 0.8292], ["C", "2i", 0.254, 0.5068, 0.66], ["C", "2i", 0.3168, 0.8389, 0.5756], ["H", "2i", -0.0068, 1.0157, 0.6713], ["H", "2i", 0.0012, 0.7429, 0.5381], ["H", "2i", 0.105, 0.5374, 0.2908], ["H", "2i", 0.1112, 0.3722, 0.8389], ["H", "2i", 0.1727, 0.2085, 0.2436], ["H", "2i", 0.2087, 0.35, 0.0909], ["H", "2i", 0.2186, 0.6362, 0.98], ["H", "2i", 0.2603, 0.09, 0.6806], ["H", "2i", 0.273, 0.6346, 0.4514], ["H", "2i", 0.3052, 0.376, 0.6092], ["H", "2i", 0.3116, 0.9341, 0.4801], ["H", "2i", 0.4178, 0.5011, 0.7169], ["H", "2i", 0.4211, 0.858, 0.8698], ["H", "2i", 0.5134, 0.7738, 0.5979], ["Cl", "2i", 0.3355, 0.8598, 0.1398]], "relaxed_in": "r²SCAN+rVV10", "starting_structure": "a measured one from the Crystallography Open Database"}, "ground_state": {"method": "r²SCAN+rVV10", "program": "our DFT code", "energy_above_hull_meV_per_atom": 69, "magnetic_order": "none"}, "notes_on_the_results": {"notes": ["Part of C 2p lies far down, among the s bands, which pull its lower mark down to −10.3 eV, and can pull its centre too, which comes out at −4.92 eV, so neither is given as a value.", "The remaining notes are on the crystal's structure and ground state.", "Its volume ends 8% smaller than in the measured structure from which it began. The calculation leaves out thermal and zero-point expansion."]}, "run_times": {"this_property": ["Our DFT code, r²SCAN+rVV10 single point with density of states (47 atoms, 60 k-points, 480-point k-mesh for the density of states): 51 s on 16 vCPUs (AMD EPYC)."]}}